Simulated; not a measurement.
{"series": "Impurities in place of O in the middle of the oxide, in a stack of monoclinic HfO₂(010) between W(110) electrodes, by the element", "what_changes": "the element", "about": "These values are gathered from the members' own records, and the series may have further members that aren't given here. A pair of members is compared in the methods that have both. The methods disagree on it if two put it in opposite orders, each by more than any stated margin, and it's otherwise too close to tell if one is within that margin. Signs are counted likewise. A percentage is null where the mean size is within the margin. Agreement between methods doesn't show that they're right.", "quantities": [{"quantity": "the formation energy at the electrode's Fermi level, with atoms from their elements, in eV", "methods_and_checks": ["Plane-wave PAW DFT, with waves that fade out about a cutoff of 510 eV and end at 561, a shifted 2×2×1 k-mesh and 0.2 eV of Gaussian smearing, extrapolated to none. The meta-GGA r²SCAN relaxed all the atoms, and so did the screened hybrid HSE06 for a defect that was put over 3.5 Å into the oxide. The other values, with the meta-GGA LAK's and the GGA PBEsol's, are single points on r²SCAN's structures. Each functional's last run had a search for lower electronic states, and a free spin unless a note says otherwise. A hybrid gives the oxide the widest gap of these, and is the least suited to the metal. Against 10 measured barriers for electrons, in stacks with stoichiometric interfaces, HSE06 was 1.34 eV off on average (42% of their size), mostly too low. That failed our check, as it did no better between like cases than predicting no change. Against 8 measured barriers for electrons, in stacks with oxidised interfaces, HSE06 was 0.80 eV off on average (25% of their size), mostly too low. That failed our check, as it did no better between like cases than predicting no change. A defect's shift of the barrier had the measured sign in 9 of 9 cases in HSE06, as a median over sites, though 7 of those medians were under 0.1 eV. No formation energy or size of a shift was checked. The cell is neutral, so any charge on the defect comes from the electrodes, whose Fermi level sets it. Every value is for this cell's 9.4 × 10¹³ defects per cm², with no correction to a lone defect. Inside the oxide that density favours smaller charges, lowers a positive defect's levels and raises a negative one's. No value has vibrations or temperature. The site lies 9.7 Å from the electrode's outer plane at interface 1, in the monoclinic HfO₂, where O155 had three Hf."], "members": [{"member": "F", "note": "Its charge state is +1 in HSE06, LAK and r²SCAN.", "HSE06": 0.29, "LAK": 0.32, "r²SCAN": 0.4}, {"member": "N", "note": "Its charge state is −1 in HSE06, LAK and r²SCAN.", "HSE06": 3.76, "LAK": 3.84, "r²SCAN": 3.68}], "agreement": {"margin": 0.05, "all methods": {"on_each_member's_sign": {"agree": 2, "disagree": 0}, "on_each_pair's_order": {"agree": 1, "disagree": 0}}, "LAK against HSE06": {"on_each_member's_sign": {"agree": 2, "disagree": 0}, "on_each_pair's_order": {"agree": 1, "disagree": 0}, "mean_difference": 0.055, "mean_absolute_difference_as_percent_of_the_mean_size": 2.7, "mean_absolute_difference_in_changes_between_members_as_percent_of_their_mean_size": 1.4}, "r²SCAN against HSE06": {"on_each_member's_sign": {"agree": 2, "disagree": 0}, "on_each_pair's_order": {"agree": 1, "disagree": 0}, "mean_difference": 0.015, "mean_absolute_difference_as_percent_of_the_mean_size": 4.7, "mean_absolute_difference_in_changes_between_members_as_percent_of_their_mean_size": 5.5}}}]}